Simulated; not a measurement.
{"material": "Si₀.₇₅Ge₀.₂₅/Si₀.₄₃₇₅Ge₀.₅₆₂₅ on Si₀.₅Ge₀.₅(001)", "family": "junctions of silicon, germanium and tin", "design": {"substrate": "Si0.5Ge0.5", "face": "001", "first": "Si0.75Ge0.25", "second": "Si0.4375Ge0.5625"}, "junction": "Si₀.₇₅Ge₀.₂₅/Si₀.₄₃₇₅Ge₀.₅₆₂₅ on Si₀.₅Ge₀.₅(001)", "substrate": "Si0.5Ge0.5", "face": "001", "method": "VASP. Each layer is strained to the substrate's lattice and relaxed in r²SCAN+rVV10. Its band edges are HSE06's, plus the shift that spin–orbit coupling gives the valence edge in r²SCAN. A superlattice of the two, relaxed in r²SCAN, lines them up. An alloy's conduction edge is the centre of its lowest unfolded valley. Its valence edge comes from the centre of its cell's three top levels, split again by the standard three-band formula, with its parents' calculated splitting under this strain and the cell's own strength of spin–orbit coupling.", "check_against_measurements": {"summary": "Against 19 measured junctions on (001), the barrier for holes missed by 0.10 eV on average, which passed narrowly. Most were measured by only one laboratory each, 17 have pure silicon as one side, and only three differ in tin, by up to 10%. The four barriers for electrons all join silicon to alloys with at most 35% germanium, so those in germanium-rich or tin alloys are unchecked, as are junctions of germanium with its tin alloys, the (110) face and the gaps.", "properties": {"barrier for holes": {"bar": "met", "least_change_taken_as_resolved": "0.2 eV"}, "barrier for electrons": {"bar": "missed, with only four measured junctions against the six needed, though those were 0.05 eV off on average", "least_change_taken_as_resolved": "0.2 eV"}}}, "limits": "The atoms are at rest and the interfaces abrupt. Each layer is taken as coherent and uniform, whether or not it could be grown so. This method's gaps are mostly too small, by up to about 0.3 eV in cubic III–V compounds, 0.5 in cubic II–VI ones and 0.9 in ZnO, so it can close a narrow gap that is really open. Against the centre of the top levels in cells of 256 atoms, in r²SCAN without spin–orbit coupling, an alloy's valence edge was mostly within 0.04 eV, but up to 0.12 too low in alloys of very unlike anions, whose highest, partly localised level lay up to 0.18 above it. The small cell also mixes the valleys, so the conduction edge can lie 0.3 eV above the cell's lowest level, and is then uncertain by about 0.1.", "definition": "A barrier is the step in energy that a carrier meets in passing from the first layer into the second, as the mean of the superlattice's two interfaces. For electrons it is the second layer's conduction edge less the first's, and for holes the first layer's valence edge less the second's.", "barriers_eV": {"HSE06": {"electrons": 0.304, "holes": -0.159}, "HSE06 with spin–orbit coupling": {"electrons": 0.304, "holes": -0.207}}, "alignment_as_calculated": "of type II, with electrons in the first layer and holes in the second, whose edges lie 0.66 eV apart", "first_layer": {"material": "Si0.75Ge0.25", "cell": "one special quasirandom structure of 32 atoms", "unstrained_a_by_Vegards_law_A": 5.486, "mean_strain_in_plane_percent": 1.0, "strain_along_growth_axis_percent": -0.95, "mean_tensile_stress_in_plane_GPa": 1.9, "mean_bond_lengths_A": {"Ge–Ge": 2.44, "Si–Ge": 2.4, "Si–Si": 2.368}, "band_gap_eV": {"HSE06": 0.885, "HSE06 with spin–orbit coupling": 0.869}, "HSE06_valleys_above_conduction_edge_eV": {"Δ": [0.2, 0.2, 0.0], "X": [0.28, 0.31, 0.13], "L": [0.81, 0.82, 0.81, 0.82], "Γ": [2.16]}, "splitting_of_top_two_valence_bands_from_its_parents_under_this_strain_eV": 0.106, "small_cells_own_highest_level_above_the_valence_edge_eV": 0.004, "structure_before_relaxing": {"cell_A": [[7.836, 0.0, 0.0], [0.0, 7.836, 0.0], [0.0, 0.0, 10.87]], "symbols": ["Si", "Si", "Si", "Ge", "Ge", "Si", "Si", "Si", "Si", "Si", "Si", "Si", "Ge", "Si", "Ge", "Si", "Si", "Si", "Si", "Si", "Ge", "Si", "Si", "Si", "Si", "Ge", "Ge", "Si", "Si", "Ge", "Si", "Si"], "positions_A": [[0.0, 0.0, 0.679], [1.959, 0.0, 2.038], [1.959, 1.959, 3.397], [0.0, 1.959, 4.755], [0.0, 0.0, 6.114], [1.959, 0.0, 7.473], [1.959, 1.959, 8.832], [0.0, 1.959, 10.19], [0.0, 3.918, 0.679], [1.959, 3.918, 2.038], [1.959, 5.877, 3.397], [0.0, 5.877, 4.755], [0.0, 3.918, 6.114], [1.959, 3.918, 7.473], [1.959, 5.877, 8.832], [0.0, 5.877, 10.19], [3.918, 0.0, 0.679], [5.877, 0.0, 2.038], [5.877, 1.959, 3.397], [3.918, 1.959, 4.755], [3.918, 0.0, 6.114], [5.877, 0.0, 7.473], [5.877, 1.959, 8.832], [3.918, 1.959, 10.19], [3.918, 3.918, 0.679], [5.877, 3.918, 2.038], [5.877, 5.877, 3.397], [3.918, 5.877, 4.755], [3.918, 3.918, 6.114], [5.877, 3.918, 7.473], [5.877, 5.877, 8.832], [3.918, 5.877, 10.19]]}, "structure_after_relaxing": {"cell_A": [[7.836, 0.0, 0.0], [0.0, 7.836, 0.0], [0.0, 0.0, 10.867]], "symbols": ["Si", "Si", "Si", "Ge", "Ge", "Si", "Si", "Si", "Si", "Si", "Si", "Si", "Ge", "Si", "Ge", "Si", "Si", "Si", "Si", "Si", "Ge", "Si", "Si", "Si", "Si", "Ge", "Ge", "Si", "Si", "Ge", "Si", "Si"], "positions_A": [[0.004, 0.008, 0.685], [1.966, -0.003, 2.027], [1.987, 1.958, 3.353], [0.003, 1.95, 4.707], [0.004, -0.02, 6.142], [1.964, 0.024, 7.502], [1.963, 1.958, 8.839], [0.01, 1.956, 10.188], [0.024, 3.912, 0.658], [1.963, 3.921, 2.02], [1.963, 5.878, 3.375], [0.032, 5.884, 4.736], [0.026, 3.935, 6.112], [1.987, 3.894, 7.48], [1.968, 5.877, 8.846], [-0.016, 5.881, 10.214], [3.914, 0.004, 0.68], [5.869, 0.024, 2.014], [5.848, 1.938, 3.38], [3.913, 1.976, 4.729], [3.913, 0.007, 6.12], [5.872, -0.003, 7.518], [5.874, 1.939, 8.864], [3.909, 1.952, 10.193], [3.895, 3.916, 0.653], [5.874, 3.892, 2.006], [5.873, 5.899, 3.404], [3.886, 5.861, 4.756], [3.893, 3.911, 6.092], [5.847, 3.922, 7.496], [5.871, 5.898, 8.872], [3.936, 5.885, 10.219]]}}, "second_layer": {"material": "Si0.4375Ge0.5625", "cell": "one special quasirandom structure of 32 atoms", "unstrained_a_by_Vegards_law_A": 5.555, "mean_strain_in_plane_percent": -0.25, "strain_along_growth_axis_percent": -0.1, "mean_tensile_stress_in_plane_GPa": -0.2, "mean_bond_lengths_A": {"Ge–Ge": 2.436, "Si–Ge": 2.395, "Si–Si": 2.357}, "band_gap_eV": {"HSE06": 1.03, "HSE06 with spin–orbit coupling": 0.966}, "HSE06_valleys_above_conduction_edge_eV": {"Δ": [0.01, 0.01, 0.0], "X": [0.13, 0.14, 0.13], "L": [0.36, 0.38, 0.38, 0.35], "Γ": [1.31]}, "splitting_of_top_two_valence_bands_from_its_parents_under_this_strain_eV": 0.023, "small_cells_own_highest_level_above_the_valence_edge_eV": 0.002, "structure_before_relaxing": {"cell_A": [[7.836, 0.0, 0.0], [0.0, 7.836, 0.0], [0.0, 0.0, 11.136]], "symbols": ["Si", "Ge", "Ge", "Si", "Si", "Si", "Ge", "Si", "Ge", "Ge", "Si", "Si", "Ge", "Ge", "Si", "Ge", "Ge", "Si", "Ge", "Si", "Ge", "Si", "Ge", "Ge", "Ge", "Ge", "Si", "Ge", "Ge", "Si", "Si", "Ge"], "positions_A": [[0.0, 0.0, 0.696], [1.959, 0.0, 2.088], [1.959, 1.959, 3.48], [0.0, 1.959, 4.872], [0.0, 0.0, 6.264], [1.959, 0.0, 7.656], [1.959, 1.959, 9.048], [0.0, 1.959, 10.44], [0.0, 3.918, 0.696], [1.959, 3.918, 2.088], [1.959, 5.877, 3.48], [0.0, 5.877, 4.872], [0.0, 3.918, 6.264], [1.959, 3.918, 7.656], [1.959, 5.877, 9.048], [0.0, 5.877, 10.44], [3.918, 0.0, 0.696], [5.877, 0.0, 2.088], [5.877, 1.959, 3.48], [3.918, 1.959, 4.872], [3.918, 0.0, 6.264], [5.877, 0.0, 7.656], [5.877, 1.959, 9.048], [3.918, 1.959, 10.44], [3.918, 3.918, 0.696], [5.877, 3.918, 2.088], [5.877, 5.877, 3.48], [3.918, 5.877, 4.872], [3.918, 3.918, 6.264], [5.877, 3.918, 7.656], [5.877, 5.877, 9.048], [3.918, 5.877, 10.44]]}, "structure_after_relaxing": {"cell_A": [[7.836, 0.0, 0.0], [0.0, 7.836, 0.0], [0.0, 0.0, 11.099]], "symbols": ["Si", "Ge", "Ge", "Si", "Si", "Si", "Ge", "Si", "Ge", "Ge", "Si", "Si", "Ge", "Ge", "Si", "Ge", "Ge", "Si", "Ge", "Si", "Ge", "Si", "Ge", "Ge", "Ge", "Ge", "Si", "Ge", "Ge", "Si", "Si", "Ge"], "positions_A": [[-0.029, 0.014, 0.694], [1.925, -0.022, 2.086], [1.952, 1.95, 3.526], [-0.008, 1.928, 4.9], [-0.001, -0.014, 6.243], [1.927, -0.022, 7.614], [1.921, 1.92, 9.02], [-0.009, 1.927, 10.427], [-0.0, 3.903, 0.666], [1.946, 3.941, 2.116], [1.923, 5.887, 3.494], [-0.006, 5.91, 4.846], [-0.03, 3.933, 6.215], [1.946, 3.94, 7.64], [1.95, 5.913, 8.99], [-0.008, 5.911, 10.372], [3.948, -0.016, 0.722], [5.91, -0.022, 2.086], [5.885, 1.92, 3.497], [3.926, 1.946, 4.875], [3.918, 0.014, 6.272], [5.908, -0.022, 7.613], [5.916, 1.951, 8.99], [3.926, 1.947, 10.401], [3.918, 3.936, 0.694], [5.89, 3.94, 2.114], [5.915, 5.914, 3.468], [3.926, 5.89, 4.818], [3.949, 3.903, 6.243], [5.89, 3.94, 7.638], [5.886, 5.885, 8.964], [3.925, 5.891, 10.341]]}}, "superlattice_before_relaxing": {"cell_A": [[7.836, 0.0, 0.0], [0.0, 7.836, 0.0], [0.0, 0.0, 32.949]], "symbols": ["Si", "Si", "Si", "Ge", "Ge", "Si", "Si", "Si", "Si", "Si", "Si", "Si", "Ge", "Si", "Ge", "Si", "Si", "Si", "Si", "Si", "Ge", "Si", "Si", "Si", "Si", "Ge", "Ge", "Si", "Si", "Ge", "Si", "Si", "Si", "Si", "Si", "Ge", "Si", "Si", "Si", "Si", "Si", "Si", "Si", "Si", "Si", "Ge", "Ge", "Si", "Si", "Ge", "Ge", "Si", "Si", "Si", "Ge", "Si", "Ge", "Ge", "Si", "Si", "Ge", "Ge", "Si", "Ge", "Ge", "Si", "Ge", "Si", "Ge", "Si", "Ge", "Ge", "Ge", "Ge", "Si", "Ge", "Ge", "Si", "Si", "Ge", "Si", "Ge", "Ge", "Si", "Ge", "Ge", "Si", "Si", "Ge", "Si", "Ge", "Si", "Ge", "Ge", "Si", "Ge"], "positions_A": [[0.004, 0.008, 0.685], [1.966, 7.834, 2.027], [1.987, 1.958, 3.353], [0.003, 1.95, 4.707], [0.004, 7.816, 6.142], [1.964, 0.024, 7.502], [1.963, 1.958, 8.839], [0.01, 1.956, 10.188], [0.024, 3.912, 0.658], [1.963, 3.921, 2.02], [1.963, 5.878, 3.375], [0.032, 5.884, 4.736], [0.026, 3.935, 6.112], [1.987, 3.894, 7.48], [1.968, 5.877, 8.846], [7.82, 5.881, 10.214], [3.914, 0.004, 0.68], [5.869, 0.024, 2.014], [5.848, 1.938, 3.38], [3.913, 1.976, 4.729], [3.913, 0.007, 6.12], [5.872, 7.833, 7.518], [5.874, 1.939, 8.864], [3.909, 1.952, 10.193], [3.895, 3.916, 0.653], [5.874, 3.892, 2.006], [5.873, 5.899, 3.404], [3.886, 5.861, 4.756], [3.893, 3.911, 6.092], [5.847, 3.922, 7.496], [5.871, 5.898, 8.872], [3.936, 5.885, 10.219], [0.004, 0.008, 11.552], [1.966, 7.834, 12.894], [1.987, 1.958, 14.22], [0.003, 1.95, 15.574], [0.024, 3.912, 11.526], [1.963, 3.921, 12.887], [1.963, 5.878, 14.243], [0.032, 5.884, 15.603], [3.914, 0.004, 11.547], [5.869, 0.024, 12.881], [5.848, 1.938, 14.247], [3.913, 1.976, 15.596], [3.895, 3.916, 11.521], [5.874, 3.892, 12.873], [5.873, 5.899, 14.271], [3.886, 5.861, 15.623], [7.807, 0.014, 16.995], [1.925, 7.814, 18.387], [1.952, 1.95, 19.827], [7.828, 1.928, 21.201], [7.835, 7.822, 22.544], [1.927, 7.814, 23.915], [1.921, 1.92, 25.321], [7.827, 1.927, 26.728], [7.836, 3.903, 16.967], [1.946, 3.941, 18.417], [1.923, 5.887, 19.795], [7.83, 5.91, 21.147], [7.806, 3.933, 22.516], [1.946, 3.94, 23.941], [1.95, 5.913, 25.292], [7.828, 5.911, 26.673], [3.948, 7.82, 17.023], [5.91, 7.814, 18.387], [5.885, 1.92, 19.798], [3.926, 1.946, 21.176], [3.918, 0.014, 22.573], [5.908, 7.814, 23.914], [5.916, 1.951, 25.291], [3.926, 1.947, 26.702], [3.918, 3.936, 16.995], [5.89, 3.94, 18.416], [5.915, 5.914, 19.769], [3.926, 5.89, 21.119], [3.949, 3.903, 22.544], [5.89, 3.94, 23.939], [5.886, 5.885, 25.265], [3.925, 5.891, 26.643], [7.807, 0.014, 28.094], [1.925, 7.814, 29.486], [1.952, 1.95, 30.926], [7.828, 1.928, 32.3], [7.836, 3.903, 28.066], [1.946, 3.941, 29.516], [1.923, 5.887, 30.894], [7.83, 5.91, 32.246], [3.948, 7.82, 28.122], [5.91, 7.814, 29.486], [5.885, 1.92, 30.897], [3.926, 1.946, 32.275], [3.918, 3.936, 28.094], [5.89, 3.94, 29.514], [5.915, 5.914, 30.868], [3.926, 5.89, 32.218]]}, "superlattice_after_relaxing": {"cell_A": [[7.836, 0.0, 0.0], [0.0, 7.836, 0.0], [0.0, 0.0, 32.949]], "symbols": ["Si", "Si", "Si", "Ge", "Ge", "Si", "Si", "Si", "Si", "Si", "Si", "Si", "Ge", "Si", "Ge", "Si", "Si", "Si", "Si", "Si", "Ge", "Si", "Si", "Si", "Si", "Ge", "Ge", "Si", "Si", "Ge", "Si", "Si", "Si", "Si", "Si", "Ge", "Si", "Si", "Si", "Si", "Si", "Si", "Si", "Si", "Si", "Ge", "Ge", "Si", "Si", "Ge", "Ge", "Si", "Si", "Si", "Ge", "Si", "Ge", "Ge", "Si", "Si", "Ge", "Ge", "Si", "Ge", "Ge", "Si", "Ge", "Si", "Ge", "Si", "Ge", "Ge", "Ge", "Ge", "Si", "Ge", "Ge", "Si", "Si", "Ge", "Si", "Ge", "Ge", "Si", "Ge", "Ge", "Si", "Si", "Ge", "Si", "Ge", "Si", "Ge", "Ge", "Si", "Ge"], "positions_A": [[0.004, -0.001, 0.691], [1.967, 7.832, 2.03], [1.986, 1.96, 3.35], [0.002, 1.951, 4.705], [0.004, 7.817, 6.143], [1.965, 0.025, 7.503], [1.965, 1.96, 8.839], [0.012, 1.959, 10.184], [0.026, 3.923, 0.652], [1.963, 3.924, 2.016], [1.966, 5.877, 3.377], [0.033, 5.884, 4.736], [0.026, 3.936, 6.113], [1.989, 3.893, 7.478], [1.969, 5.876, 8.846], [7.821, 5.879, 10.214], [3.914, 0.014, 0.687], [5.869, 0.017, 2.016], [5.849, 1.94, 3.371], [3.914, 1.977, 4.723], [3.914, 0.009, 6.119], [5.871, 7.833, 7.522], [5.873, 1.94, 8.867], [3.908, 1.955, 10.195], [3.892, 3.908, 0.647], [5.873, 3.901, 1.998], [5.87, 5.898, 3.409], [3.885, 5.86, 4.76], [3.894, 3.91, 6.091], [5.847, 3.922, 7.498], [5.869, 5.897, 8.876], [3.935, 5.882, 10.225], [0.006, 0.011, 11.543], [1.962, 7.836, 12.89], [1.982, 1.951, 14.229], [0.004, 1.921, 15.6], [0.026, 3.91, 11.528], [1.958, 3.919, 12.899], [1.955, 5.886, 14.243], [0.027, 5.91, 15.616], [3.913, 0.005, 11.546], [5.874, 0.029, 12.868], [5.854, 1.928, 14.252], [3.914, 1.95, 15.591], [3.893, 3.914, 11.533], [5.879, 3.888, 12.88], [5.881, 5.909, 14.258], [3.891, 5.884, 15.594], [7.825, -0.025, 17.002], [1.935, 7.815, 18.396], [1.952, 1.951, 19.83], [7.824, 1.926, 21.195], [7.833, 7.82, 22.537], [1.924, 7.813, 23.911], [1.918, 1.917, 25.323], [7.824, 1.925, 26.733], [7.841, 3.941, 16.972], [1.954, 3.937, 18.416], [1.934, 5.884, 19.795], [7.827, 5.911, 21.133], [7.803, 3.933, 22.508], [1.945, 3.938, 23.94], [1.948, 5.915, 25.291], [7.825, 5.912, 26.674], [3.931, 7.83, 16.984], [5.901, 7.81, 18.362], [5.886, 1.916, 19.78], [3.931, 1.945, 21.171], [3.919, 0.016, 22.573], [5.911, 7.814, 23.912], [5.917, 1.95, 25.292], [3.927, 1.945, 26.705], [3.913, 3.921, 16.966], [5.882, 3.942, 18.402], [5.904, 5.916, 19.757], [3.928, 5.89, 21.124], [3.951, 3.9, 22.545], [5.892, 3.939, 23.939], [5.887, 5.885, 25.261], [3.927, 5.893, 26.641], [7.8, 0.012, 28.099], [1.921, 7.811, 29.482], [1.954, 1.947, 30.914], [7.842, 1.951, 32.302], [7.834, 3.903, 28.07], [1.947, 3.946, 29.517], [1.92, 5.891, 30.898], [7.837, 5.889, 32.271], [3.954, 7.817, 28.13], [5.914, 7.814, 29.51], [5.883, 1.93, 30.915], [3.912, 1.947, 32.289], [3.918, 3.939, 28.094], [5.887, 3.943, 29.52], [5.917, 5.906, 30.89], [3.917, 5.893, 32.234]]}, "run_times": ["r²SCAN+rVV10 relaxation of a strained layer in VASP, 2 runs (32 atoms): 778 to 1,378 s each on 16 vCPUs (AMD EPYC).", "r²SCAN and HSE06 levels of a strained layer in VASP, 2 runs (32 atoms): 1,236 to 2,045 s each on 16 vCPUs (AMD EPYC).", "r²SCAN levels of a strained layer, without and with spin–orbit coupling, in VASP, 2 runs (32 atoms): 315 to 721 s each on 16 vCPUs (AMD EPYC).", "r²SCAN relaxation of the superlattice in VASP (96 atoms): 736 s on 60 vCPUs (AMD EPYC)."]}